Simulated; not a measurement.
{"title": "NF₃ breaking its N–F bond, on bare monoclinic ZrO₂(-111)", "sort": "an etchant's dissociation", "process": "chemical etching, by neutral molecules or atoms in a vacuum, with no ions, light or solvent", "equation": "the surface + NF₃(g) → 2 F (each on 1 Zr) + F (on 2 Zr) + N (on 1 O), which forms NO, with the surface's Zr83–O107 and Zr97–O107 parted, where the NO is held as a cation, with a Bader charge of +0.6, where F112 has taken O107's site", "notation": "A star marks an atom that is bound to the rest of the solid, a dot a dangling bond, and (g) one molecule or atom in the gas.", "surface": "bare monoclinic ZrO₂(-111).", "molecules": ["NF₃, nitrogen trifluoride"], "series": [{"series": "A molecule breaks one of its bonds on a bare surface (the surface: bare monoclinic ZrO₂(-111))", "what_changes": "the etchant", "here": "NF₃"}, {"series": "A molecule breaks one of its bonds on a bare surface (the etchant: NF₃)", "what_changes": "the surface and its site", "here": "bare monoclinic ZrO₂(-111)"}], "method": {"slab": "The slab was cut from the bulk crystal, with 3 trilayers, of which the lowest is held. Its back is bare and relaxed. For this record DFT relaxed all but the 36 held atoms of the slab's 108 (Zr₃₆O₇₂), in a periodic cell of 11.97 by 12.18 Å at 114° (1.33 nm²) that is 25 Å high.", "dft": "Plane-wave PAW DFT, with a cutoff of 570 eV (around which the plane waves fade out), the Γ point alone, Gaussian smearing of 0.01 eV and a dipole correction. Each gas is one molecule in a box, at the same cutoff. Structures were converged on r²SCAN+rVV10's own forces, to 0.03 eV/Å unless a doubt says otherwise, by our optimiser, in which a learned potential only chooses the next point. Each energy is then a single point with a search for lower electronic states, magnetic ones included. The values in HSE06-D3(BJ), rev-vdW-DF2 and RPBE are such single points on r²SCAN+rVV10's structures, and not those methods' own minima or saddles. RPBE has no dispersion term, so can put a state that dispersion binds, as it does a large adsorbed molecule, far too high.", "search": "Paths were searched with the potential PET-MAD (PET-MAD-S 1.6, learned from r²SCAN without spin), with D3(BJ) added. From 15 choices of reacting atoms it relaxed 112 poses with the bonds half made, tried to climb from 16 of them to saddles, and drove the bonds from 10 other starts, and found 17 paths, repeats included. 5 of the lowest paths were then tried in DFT. The record gives one that runs downhill from the gas if there is one, and otherwise the lowest, preferring those without side reactions. Each saddle has a negative curvature in DFT, and was followed down on both sides. A lower path, or another reaction altogether, may exist. Any barrier between the gas and the path's start wasn't searched for in DFT. Beside those counts, a second search from 40 new starts, with another learned potential, offered DFT two further paths. The path that is given came from it. The lowest product was sought from poses of the whole gas, and then by 636 relaxations in another learned potential, with the fragments set down at random sites or as in like cases' products. DFT relaxed 5 of the forms that those searches gave. The times that are listed leave out those searches' runs on the potentials.", "zero_point_terms": "They are harmonic, from the vibrations of 12 atoms at and around the reacting bonds, with all the others held.", "warnings": "The optimiser's points go through the program's interface for dynamics, which can warn of a trajectory's energy whenever the search jumps to an unrelated structure. A real change of electronic state at a given structure shows against its single point, and is then listed as a doubt."}, "known_errors": ["This sort of step hasn't been checked against measurements. Where 17 saddles from the same search were set against experiments, mostly for small molecules on silicon and metals, r²SCAN+rVV10's energy from the gas was off by 0.38 eV on average (70% of their mean size), and too low in 16.", "In a random 44 steps with a whole barrier, a harder search from another seed moved that by a mean 0.04 eV (3%), and lowered no highest saddle by over 0.05 eV, but in two it found only a barrier 0.3 or 0.5 eV (5 or 48%) higher. Of eight with a partial or stray path, it lowered one by 1.05 eV (75% of those barriers' mean). Of 11 with no barrier, it gave a saddle in one. ", "Energies are electronic ones, extrapolated to no smearing, with no zero-point, thermal or entropy terms and no spin–orbit coupling. They hold for this slab and coverage, and the slab's size wasn't varied for this case.", "The usual search tries only some starts, at nearby pairs of sites, so for a dissociation it can miss a much easier route, such as an attack from another side or by a farther atom."], "doubts": ["Some of these results are doubtful; see the notes after them."], "reacting_bonds": {"mechanism_searched": "One N–F bond parts. The halves were drawn towards open atoms of the surface, but are free to end anywhere, or to part further.", "site_and_mechanism": "with F drawn to Zr and N to O", "bonds_to_break": ["F110–N109"], "pairs_that_the_search_drew_together": ["Zr97–F110", "O107–N109"]}, "outcome": "One saddle was found on the path. The lowest product found with no other bond of the gas parted, no halogen in an anion's site and no new bond between anions is F (on 3 Zr) + NF₂ (on 1 O and 1 Zr).", "values": [{"quantity": "barrier", "definition": "The energy of the saddle less that of the adsorbed complex. The path itself starts 0.09 eV above the latter, and no barrier between those two was calculated.", "eV": {"r²SCAN+rVV10": 0.25, "HSE06-D3(BJ)": 0.63, "rev-vdW-DF2": 0.17, "RPBE": 0.29}, "agreement": "The slab's 3 methods with dispersion span 0.46 eV, or 184% of r²SCAN+rVV10's value.", "zero_point_term_to_add_eV": {"r²SCAN+rVV10": -0.04}}, {"quantity": "saddle's energy from the gas", "definition": "The energy of the saddle less that of the reactants apart. It's negative where the saddle lies below the gas's level.", "eV": {"r²SCAN+rVV10": -0.23, "HSE06-D3(BJ)": 0.25, "rev-vdW-DF2": -0.16, "RPBE": 0.51}, "agreement": "The slab's 3 methods with dispersion disagree on the sign, and span 0.48 eV, or 209% of r²SCAN+rVV10's value. RPBE, without dispersion, has the opposite sign to r²SCAN+rVV10.", "zero_point_term_to_add_eV": {"r²SCAN+rVV10": -0.01}}, {"quantity": "reverse barrier", "definition": "The energy of the saddle less that of the path's end.", "eV": {"r²SCAN+rVV10": 5.19, "HSE06-D3(BJ)": 5.36, "rev-vdW-DF2": 4.97, "RPBE": 5.01}, "agreement": "The slab's 3 methods with dispersion span 0.39 eV, or 8% of r²SCAN+rVV10's value.", "zero_point_term_to_add_eV": {"r²SCAN+rVV10": -0.01}}, {"quantity": "largest rise", "definition": "Each method's own largest rise from one state to a later one, between the reactants and the products, among the states that it calculated. In r²SCAN+rVV10 it's from the adsorbed complex to the saddle.", "eV": {"r²SCAN+rVV10": 0.25, "HSE06-D3(BJ)": 0.63, "rev-vdW-DF2": 0.17, "RPBE": 0.51}, "agreement": "The slab's 3 methods with dispersion span 0.46 eV, or 184% of r²SCAN+rVV10's value.", "zero_point_term_to_add_eV": {"r²SCAN+rVV10": -0.04}}, {"quantity": "adsorption energy", "definition": "The energy of the adsorbed complex less that of the reactants apart. It's negative where the gas binds, before it reacts. Only places near the reacting sites were searched.", "eV": {"r²SCAN+rVV10": -0.48, "HSE06-D3(BJ)": -0.38, "rev-vdW-DF2": -0.33, "RPBE": 0.22}, "agreement": "The slab's 3 methods with dispersion agree on the sign, and span 0.15 eV, or 31% of r²SCAN+rVV10's value. RPBE, without dispersion, has the opposite sign to r²SCAN+rVV10.", "zero_point_term_to_add_eV": {"r²SCAN+rVV10": 0.04}}, {"quantity": "reaction energy", "definition": "The energy of the path's end less that of the reactants apart. It's negative where the step releases energy. The product is the minimum in which this path ends, and may not be the lowest.", "eV": {"r²SCAN+rVV10": -5.43, "HSE06-D3(BJ)": -5.11, "rev-vdW-DF2": -5.13, "RPBE": -4.5}, "agreement": "The slab's 3 methods with dispersion agree on the sign, and span 0.32 eV, or 6% of r²SCAN+rVV10's value. RPBE, without dispersion, has the same sign as r²SCAN+rVV10.", "zero_point_term_to_add_eV": {"r²SCAN+rVV10": 0.01}}, {"quantity": "reaction energy to the lowest product found, with no further reaction", "definition": "The energy of the same bond's splitting, to the lowest product of a separate search over sites and conformers, which a learned potential proposed and DFT relaxed. No path to that product was calculated. This case's series take this value. In it N109 is bonded to O106, F112, F111 and Zr99; F110 is bonded to Zr89, Zr99 and Zr84. The lowest product also has Zr99–O106 parted, which its energy includes. The path's own product is lower, but has reacted further.", "eV": {"r²SCAN+rVV10": -2.93, "HSE06-D3(BJ)": -2.65, "rev-vdW-DF2": -2.69, "RPBE": -1.81}, "agreement": "The slab's 3 methods with dispersion agree on the sign, and span 0.28 eV, or 10% of r²SCAN+rVV10's value. RPBE, without dispersion, has the same sign as r²SCAN+rVV10."}], "rate_constants": {"about": "log₁₀ of rates in s⁻¹ over one saddle at one site, by harmonic transition-state theory. Each takes its method's energies, and r²SCAN+rVV10's quantum vibrations of the atoms that the zero-point terms cover, with those under 50 cm⁻¹ raised to that. The spread is that of the methods with dispersion. It isn't the whole error, since tunnelling, other paths, anharmonic motion and the other atoms' entropy are left out. None is given where a barrier is too low for the theory, or from a molecule that the method binds by under 3kT. They haven't been checked against measurements, and aren't rates of growth or etching.", "tables": [{"of": "From the gas over the saddle. It's for a free site and an ideal gas at 1 Torr, and holds while adsorbed molecules mostly desorb again. None is given where they would mostly fill the site.", "rates": [{"celsius": 25, "log10_per_second": {"r²SCAN+rVV10": 4.7, "HSE06-D3(BJ)": -3.4, "rev-vdW-DF2": 3.5, "RPBE": -7.8}, "spread_in_decades": 8.1}, {"celsius": 250, "log10_per_second": {"r²SCAN+rVV10": 3.4, "HSE06-D3(BJ)": -1.3, "rev-vdW-DF2": 2.7, "RPBE": -3.8}, "spread_in_decades": 4.7}, {"celsius": 600, "log10_per_second": {"r²SCAN+rVV10": 2.9, "HSE06-D3(BJ)": 0.1, "rev-vdW-DF2": 2.5, "RPBE": -1.4}, "spread_in_decades": 2.8}]}, {"of": "From the adsorbed complex over the saddle. The molecule can desorb instead, so this doesn't rank gases by how readily they react.", "rates": [{"celsius": 25, "log10_per_second": {"r²SCAN+rVV10": 8.5, "HSE06-D3(BJ)": 2.1, "rev-vdW-DF2": 9.9, "RPBE": null}, "spread_in_decades": 7.8}, {"celsius": 250, "log10_per_second": {"r²SCAN+rVV10": 10.1, "HSE06-D3(BJ)": 6.4, "rev-vdW-DF2": 10.9, "RPBE": null}, "spread_in_decades": 4.5}, {"celsius": 600, "log10_per_second": {"r²SCAN+rVV10": 11.0, "HSE06-D3(BJ)": 8.8, "rev-vdW-DF2": 11.5, "RPBE": null}, "spread_in_decades": 2.7}]}, {"of": "Backwards from the path's end over the saddle.", "rates": [{"celsius": 25, "log10_per_second": {"r²SCAN+rVV10": -75.3, "HSE06-D3(BJ)": -78.2, "rev-vdW-DF2": -71.6, "RPBE": -72.3}, "spread_in_decades": 6.6}, {"celsius": 250, "log10_per_second": {"r²SCAN+rVV10": -37.8, "HSE06-D3(BJ)": -39.4, "rev-vdW-DF2": -35.6, "RPBE": -36.0}, "spread_in_decades": 3.8}, {"celsius": 600, "log10_per_second": {"r²SCAN+rVV10": -17.9, "HSE06-D3(BJ)": -18.8, "rev-vdW-DF2": -16.6, "RPBE": -16.8}, "spread_in_decades": 2.2}]}]}, "states": {"about": "All of these are r²SCAN+rVV10's, unless a key names another method. An atom's number is its place in the cell, and a bonded neighbour is any atom within about 1.3 times the sum of the covalent radii, which at a saddle can be a mere contact. Energies count from the surface before the step, with any arriving gas far away. An imaginary wavenumber is from DFT's curvature along a direction that the optimiser's model gave, so its size is a lower limit. Stiff vibrations are the harmonic ones above 1300 cm⁻¹, of the atoms around the reacting bonds alone. A slab's gap and edges are those of the whole thin slab at its k-points, surface states and underside included, so they aren't the material's own. Where a molecule has no bound empty level, its LUMO is a state of its box. The dipole is the whole cell's, and is positive where its positive end is on top.", "in_order": [{"state": "the surface before the step", "is": "a minimum", "bonded_neighbours_Å": {"Zr97": "O107 1.98, O73 2.00, O94 2.13, O76 2.26, O103 2.27, O100 2.28", "O107": "Zr97 1.98, Zr83 1.98"}, "bader_charges_e": {"Zr97": 2.65, "O107": -1.21}, "gap_eV": {"r²SCAN+rVV10": 4.17, "HSE06-D3(BJ)": 5.26}, "band_edges_from_the_vacuum_eV": {"r²SCAN+rVV10": {"highest_filled": -6.88, "lowest_empty": -2.71}, "HSE06-D3(BJ)": {"highest_filled": -7.57, "lowest_empty": -2.31}}, "dipole_e_Å": 0.0}, {"state": "the arriving gas", "is": "a molecule of NF₃", "lengths_Å": {"F110–N109": 1.38}, "bonded_neighbours_Å": {"N109": "F111 1.38, F112 1.38, F110 1.38", "F110": "N109 1.38"}, "bader_charges_e": {"N109": 0.88, "F110": -0.29}, "homo_lumo_gap_eV": {"r²SCAN+rVV10": 8.08, "HSE06-D3(BJ)": 9.71}}, {"state": "the adsorbed complex", "is": "a minimum off the path, the lowest that was found with the gas whole, which may lie at another site", "energy_eV": -0.48, "lengths_Å": {"F110–N109": 1.38, "N109–Zr88": 2.66, "F111–Zr93": 3.36}, "bonded_neighbours_Å": {"Zr88": "O96 2.07, O77 2.11, O79 2.12, O101 2.13, O67 2.14, O86 2.16, N109 2.66", "Zr93": "O72 2.01, O105 2.08, O86 2.11, O96 2.17, O81 2.23, O100 2.25", "N109": "F112 1.36, F111 1.38, F110 1.38, Zr88 2.66", "F110": "N109 1.38", "F111": "N109 1.38"}, "bader_charges_e": {"Zr88": 2.65, "Zr93": 2.65, "N109": 0.82, "F110": -0.28, "F111": -0.29, "sum over the atoms from the gas": -0.01}, "gap_eV": {"r²SCAN+rVV10": 4.17, "HSE06-D3(BJ)": 5.26}, "dipole_e_Å": 0.13, "other_bonds_since_the_reactants": "Zr88–N109 formed"}, {"state": "the path's start", "is": "a minimum", "energy_eV": -0.39, "lengths_Å": {"F110–N109": 1.46, "Zr97–F110": 4.56, "O107–N109": 2.95}, "other_bonds_since_the_reactants": "Zr93–F110 formed"}, {"state": "the saddle", "is": "a saddle", "energy_eV": -0.23, "lengths_Å": {"F110–N109": 1.71, "Zr97–F110": 4.55, "O107–N109": 2.32}, "imaginary_wavenumber_per_cm": 177, "bonded_neighbours_Å": {"Zr97": "O73 1.99, O107 2.03, O94 2.13, O100 2.23, O76 2.24, O103 2.25", "O107": "Zr97 2.03, Zr83 2.03", "N109": "F112 1.34, F111 1.35, F110 1.71", "F110": "N109 1.71, Zr93 2.28"}, "bader_charges_e": {"Zr97": 2.65, "O107": -1.17, "N109": 0.87, "F110": -0.48, "sum over the atoms from the gas": -0.14}, "gap_eV": {"r²SCAN+rVV10": 2.07, "HSE06-D3(BJ)": 3.13}, "dipole_e_Å": 0.09, "other_bonds_since_the_reactants": "Zr93–F110 formed"}, {"state": "the path's end", "is": "a minimum", "energy_eV": -5.43, "lengths_Å": {"F110–N109": 5.16, "Zr97–F110": 4.38, "O107–N109": 1.09}, "stiff_vibrations_per_cm": [2139], "bonded_neighbours_Å": {"Zr97": "O73 2.01, O76 2.07, O94 2.09, O100 2.11, O103 2.20, F112 2.22", "O107": "N109 1.09", "N109": "O107 1.09", "F110": "Zr93 1.93"}, "bader_charges_e": {"Zr97": 2.69, "O107": -0.41, "N109": 1.0, "F110": -0.71, "sum over the atoms from the gas": -1.08}, "gap_eV": {"r²SCAN+rVV10": 0.77, "HSE06-D3(BJ)": 1.93}, "dipole_e_Å": 0.24, "other_bonds_since_the_reactants": "Zr83–F112, Zr89–F111, Zr93–F110 and Zr97–F112 formed, and Zr83–O107, Zr97–O107, N109–F111 and N109–F112 parted"}]}, "structures": {"about": "Positions in Å of the reacting groups and the atoms that hold them, with the vacuum along +z. The minima and saddles are r²SCAN+rVV10's. The slab is periodic in its plane, so two bonded atoms may be printed a cell apart.", "the path's start": "O73 0.41 10.21 12.31; O76 -2.40 11.06 12.65; Zr83 2.10 9.25 13.37; Zr89 2.70 13.18 13.38; Zr93 -1.15 7.00 13.68; O94 0.78 12.65 13.89; Zr97 -0.52 10.96 13.90; O100 -1.76 9.10 14.28; O103 -1.67 12.87 14.36; O107 1.01 10.07 14.81; N109 -0.11 8.18 16.77; F110 -0.71 7.00 16.16; F111 1.19 7.77 16.86; F112 -0.55 8.04 18.05", "the saddle": "O73 0.42 10.22 12.31; O76 -2.41 11.07 12.64; Zr83 2.11 9.24 13.35; Zr89 2.70 13.17 13.37; Zr93 -1.16 6.97 13.75; O94 0.77 12.65 13.89; Zr97 -0.55 10.98 13.88; O100 -1.76 9.15 14.29; O103 -1.67 12.87 14.35; O107 1.02 10.10 14.82; N109 0.13 8.39 16.10; F110 -0.82 6.96 16.01; F111 1.23 7.87 16.68; F112 -0.48 9.00 17.12", "the path's end": "O73 0.40 10.09 12.36; O76 -2.39 11.09 12.61; Zr83 2.20 9.16 13.22; Zr89 2.69 13.15 13.49; Zr93 -1.12 6.99 13.95; O94 0.69 12.58 13.69; Zr97 -0.68 11.01 13.78; O100 -1.79 9.29 14.33; O103 -1.70 12.87 14.35; O107 2.92 10.83 16.73; N109 2.01 11.39 16.52; F110 -0.84 7.14 15.85; F111 2.49 12.96 15.65; F112 1.06 10.14 14.86"}, "notes_on_the_results": {"doubts": ["By the path's end, N109–F111 and N109–F112 parted too. The search didn't ask for that, and the energies include it."]}, "run_times": ["search for the step's paths with the learned potential PET-MAD and D3(BJ) (112 atoms): 2,766 s on 16 vCPUs (AMD EPYC).", "starts for a second search with the learned potential PET-MAD and D3(BJ) (112 atoms): 457 s on 8 vCPUs (AMD EPYC).", "searches for saddles and their ends with a learned potential, and not DFT (112 atoms): 57 s on one shared H100.", "single points on a second search's paths with the learned potential PET-MAD and D3(BJ) (112 atoms): 146 s on 4 vCPUs (AMD EPYC).", "r²SCAN+rVV10 relaxation, with the learned potential PET-MAD choosing the steps, 9 runs (108 to 112 atoms): 49 to 521 s each on 16 vCPUs (AMD EPYC, AMD EPYC 9755, Intel Xeon, Intel Xeon 6975P-C).", "r²SCAN+rVV10 single point, with a search for lower electronic states, 12 runs (108 to 112 atoms): 79 to 287 s each on 16 vCPUs (AMD EPYC, AMD EPYC 9755, Intel Xeon, Intel Xeon 6975P-C).", "r²SCAN+rVV10 relaxation of a molecule in the DFT code, with the learned potential PET-MAD choosing the steps (4 atoms): 17 s on 8 vCPUs (AMD EPYC).", "r²SCAN+rVV10 single point of a molecule in the DFT code, with a search for lower electronic states (4 atoms): 14 s on 8 vCPUs (AMD EPYC).", "r²SCAN+rVV10 search for saddles and their ends in the DFT code, with the learned potential PET-MAD choosing the steps (112 atoms): 4,544 s on 16 vCPUs (Intel Xeon).", "rev-vdW-DF2 single point, with a search for lower electronic states, 2 runs (108 to 112 atoms): 56 to 65 s each on 16 vCPUs (AMD EPYC, AMD EPYC 9755).", "RPBE single point, with a search for lower electronic states, 2 runs (108 to 112 atoms): 43 to 56 s each on 16 vCPUs (Intel Xeon, Intel Xeon 6975P-C).", "HSE06-D3(BJ) single point, with a search for lower electronic states (112 atoms): 21 s on one H100.", "ωB97M-V single point, with a search for lower electronic states (112 atoms): 43 s on one H100.", "rev-vdW-DF2 single point of a molecule in the DFT code, with a search for lower electronic states (4 atoms): 11 s on 8 vCPUs (AMD EPYC).", "RPBE single point of a molecule in the DFT code, with a search for lower electronic states (4 atoms): 6 s on 8 vCPUs (AMD EPYC).", "HSE06-D3(BJ) single point of a molecule in the DFT code, with a search for lower electronic states (4 atoms): 12 s on 8 vCPUs (AMD EPYC).", "HSE06-D3(BJ) single point, with a search for lower electronic states (108 atoms): 18 s on one H200.", "rev-vdW-DF2 single points on 3 structures in the DFT code, with a search for lower electronic states (112 atoms): 185 s on 16 vCPUs (Intel Xeon).", "RPBE single points on 3 structures in the DFT code, with a search for lower electronic states (112 atoms): 159 s on 16 vCPUs (Intel Xeon).", "HSE06-D3(BJ) single points on 3 structures in the DFT code, with a search for lower electronic states (112 atoms): 44 s on one H200.", "r²SCAN+rVV10 force constants by finite differences in the DFT code, 4 runs (108 to 112 atoms): 531 to 1,237 s each on 16 vCPUs (AMD EPYC, Intel Xeon).", "r²SCAN+rVV10 force constants by finite differences in the DFT code (4 atoms): 47 s on 8 vCPUs (AMD EPYC)."]}